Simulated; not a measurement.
{"formula": "C13H10Br2FNO", "space_group": "P-1", "property": "orbital make-up of the electronic states", "method": {"name": "r²SCAN+rVV10, with Löwdin's projections of the states", "program": "our DFT code", "known_error": "In our tests on 61 crystals, our DFT code and VASP agreed within 0.05 eV on a centre and 1 point on a share nine times in ten, but another choice of orbitals often changes a share by 10 to 60% of itself, and typically moves a centre by 0.1 eV, or by 0.3 for an early metal's d and 0.7 for a metal's p."}, "notes": ["Our DFT code projects the states on free atoms' orbitals, made orthogonal by Löwdin's method, and our own script averages over energy, so counts and shares are approximate.", "A shell's centre is the mean energy of the middle 80% of its filled states, over all its element's atoms, and its marks are the means around their 10% and 90% points. Its count includes its share of the bonds, so a formally empty shell has one too.", "Energies are from the valence-band top, and states are counted down to −12 eV. A shell may have gaps between its marks, so its centre is a mean and needn't be a level. Weight in a distant band can pull a mark far out, and the centre too.", "The shares of the highest filled and the lowest empty state are means over any states that are degenerate with them. Those within 0.3 eV can differ, since a flatter band nearby can outweigh that state.", "The rest of the states lies in shells that aren't named, such as most elements' outer s, or in no orbital, as between the atoms.", "These states are calculated without spin–orbit coupling, which would split Br 4p.", "The remaining notes are on the crystal's structure and ground state.", "In a crystal of molecules, the gap in r²SCAN+rVV10 was typically 35 to 45% narrower than by G₀W₀ in our tests."], "caution": "Some of these results are doubtful; see the notes after them.", "values": {"filled_shells": {"C 2p": {"electrons_per_atom": 2.7, "centre_eV": -5.2, "lower_mark_eV": -9.8, "upper_mark_eV": -1.3}, "H 1s": {"electrons_per_atom": 0.7, "centre_eV": -6.12, "lower_mark_eV": -10.1, "upper_mark_eV": -3.5}, "O 2p": {"electrons_per_atom": 4.6, "centre_eV": -3.42, "lower_mark_eV": -6.7, "upper_mark_eV": -0.6}, "N 2p": {"electrons_per_atom": 3.5, "centre_eV": -7.21, "lower_mark_eV": -11.6, "upper_mark_eV": -2.8}, "Br 4p": {"electrons_per_atom": 5.3, "centre_eV": -0.98, "lower_mark_eV": -3.7, "upper_mark_eV": -0.1}, "F 2p": {"electrons_per_atom": 5.3, "centre_eV": -5.91, "lower_mark_eV": -9.1, "upper_mark_eV": -3.1}}, "shares_within_0.3_eV_of_the_valence_band_top_percent": {"Br 4p": 88, "C 2p": 7, "O 2p": 3, "the rest": 2}, "shares_within_0.3_eV_of_the_conduction_band_bottom_percent": {"C 2p": 58, "Br 4p": 16, "N 2p": 12, "O 2p": 8, "the rest": 5}, "shares_of_the_highest_filled_state_percent": {"Br 4p": 81, "C 2p": 10, "O 2p": 6, "the rest": 2}, "shares_of_the_lowest_empty_state_percent": {"C 2p": 57, "Br 4p": 16, "O 2p": 11, "N 2p": 9, "F 2p": 1, "H 1s": 1, "the rest": 5}}, "structure": {"cell": {"a": 7.81, "b": 8.186, "c": 11.647, "alpha": 84.84, "beta": 84.41, "gamma": 62.5}, "sites": [["C", "2i", 0.0131, 0.2121, 0.1118], ["C", "2i", 0.0654, 0.8642, 0.1908], ["C", "2i", 0.1008, 0.3549, 0.3671], ["C", "2i", 0.12, 0.9955, 0.8238], ["C", "2i", 0.1067, 0.1967, 0.4245], ["C", "2i", 0.1021, 0.6753, 0.2323], ["C", "2i", 0.1464, 0.8202, 0.8623], ["C", "2i", 0.1951, 0.0685, 0.1263], ["C", "2i", 0.2111, 0.4348, 0.4016], ["C", "2i", 0.2114, 0.602, 0.3421], ["C", "2i", 0.223, 0.1215, 0.5169], ["C", "2i", 0.3247, 0.3557, 0.4965], ["C", "2i", 0.3313, 0.1983, 0.5551], ["H", "2i", -0.0032, 0.3465, 0.0804], ["H", "2i", 0.0343, 0.3322, 0.762], ["H", "2i", 0.0074, 0.4156, 0.296], ["H", "2i", 0.0214, 0.1334, 0.4003], ["H", "2i", 0.2406, 0.027, 0.8062], ["H", "2i", 0.2904, 0.7082, 0.8728], ["H", "2i", 0.3281, 0.079, 0.1065], ["H", "2i", 0.3583, 0.8001, 0.1731], ["H", "2i", 0.4096, 0.417, 0.524], ["H", "2i", 0.4184, 0.1366, 0.6288], ["O", "2i", 0.2953, 0.6803, 0.3764], ["N", "2i", 0.2156, 0.9022, 0.1658], ["Br", "2i", 0.2591, 0.501, 0.1094], ["Br", "2i", 0.3315, 0.3053, 0.8641], ["F", "2i", 0.2304, 0.9673, 0.5724]], "relaxed_in": "r²SCAN+rVV10", "starting_structure": "a measured one from the Crystallography Open Database"}, "ground_state": {"method": "r²SCAN+rVV10", "program": "our DFT code", "energy_above_hull_meV_per_atom": 250, "magnetic_order": "none"}, "notes_on_the_results": {"notes": ["What a shell has below the lowest energy that is counted, as in the 2s bands of N, O and F, is left out, so its count can be short. That limit may run through a band here, so the marks and centres of H 1s and N 2p may depend on it."]}, "run_times": {"this_property": ["Our DFT code, r²SCAN+rVV10 single point with density of states (56 atoms, 48 k-points, 320-point k-mesh for the density of states): 4.3 min on 16 vCPUs (Intel Xeon)."]}}